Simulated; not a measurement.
{"formula": "K3CdZn2F9", "space_group": "P-3m1", "property": "Bader charges", "method": {"name": "r²SCAN, with Bader's analysis of the density", "program": "our DFT code", "known_error": "In our tests on over 100 crystals, our DFT code's and VASP's mean charges of an element differed by 0.01 e in the median, and by about 0.3 e at most, in perchlorates, where our DFT code's match a calculation with all the electrons."}, "notes": ["A Bader charge is not an oxidation state: in a salt it's usually smaller, and in an alloy it also counts how the atoms share the space.", "Our own script averages the atoms' charges, and gives any maximum of the density on a bond between two like atoms of a non-metal or metalloid to those atoms.", "The remaining notes are on the crystal's structure and ground state.", "The gap of a halide in r²SCAN is typically 25 to 35% too narrow, by our tests."], "values": {"mean_charges_e": {"K": 0.9, "Cd": 1.49, "Zn": 1.52, "F": -0.8}, "mean_basin_volumes_Å3": {"K": 18.8, "Cd": 13.4, "Zn": 8.3, "F": 14.3}}, "structure": {"cell": {"a": 5.863, "c": 7.229}, "sites": [["K", "1a", 0, 0, 0], ["K", "2d", "1/3", "2/3", 0.3271], ["Cd", "1b", 0, 0, 0.5], ["Zn", "2d", "1/3", "2/3", 0.8439], ["F", "3e", 0.5, 0, 0], ["F", "6i", 0.1736, 0.8264, 0.6802]], "relaxed_in": "r²SCAN", "starting_structure": "a calculated one from the Alexandria database"}, "ground_state": {"method": "r²SCAN", "program": "our DFT code", "energy_above_hull_meV_per_atom": 9, "magnetic_order": "none"}, "run_times": {"this_property": ["Our DFT code, r²SCAN single point with Bader charges (15 atoms, 240 k-points): 33 s on 4 vCPUs (Intel Xeon)."]}}